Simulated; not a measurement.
{"formula": "Hf6Rh5Zn", "space_group": "Immm", "property": "optical response and colour of a metal", "method": {"name": "r²SCAN", "program": "dft", "known_error": "In our tests on 21 metals, its reflectance near 633 nm missed the measured one by 4 percentage points in the median, but by 19 to 28 in copper, TiN and AuAl₂, and in an earlier test by 38 in VN."}, "notes": ["The spectrum is that of independent particles, without local fields or spin–orbit coupling. The free electrons' damping isn't calculated, but taken as 0.1 eV. The transitions between bands are smeared by 0.1 eV, and their lifetimes, which would smooth peaks and dips, are left out.", "A reflectance is a flat surface's at normal incidence, and the colour is that of its mirror reflection in daylight. They and ε are means over polarisations. The film is free-standing and has that mean ε, and the sunlight is AM1.5G. The sphere is far smaller than the wavelength, and a value for a range is a mean over photon energy. The dip is the lowest clear local minimum from 390 to 750 nm, and its place is only rough.", "The lowest plasmon is taken as the first energy at which ε₁ rises through zero with an ε₂ under 2, or under 5 if that zero is sharp. The strongest peak of energy loss can lie far higher. Over 8 eV ε₁ often grazes zero, so the plasmon can be many eV wide, and another zero could have counted. Its energy hasn't been tested against measurement."], "structure": {"cell": {"a": 4.596, "b": 6.516, "c": 13.94}, "sites": [["Hf", "4g", 0, 0.2444, 0], ["Hf", "8l", 0, 0.2526, 0.3326], ["Rh", "2b", 0, 0.5, 0.5], ["Rh", "4i", 0, 0, 0.1752], ["Rh", "4j", 0.5, 0, 0.3443], ["Zn", "2c", 0.5, 0.5, 0]], "relaxed_in": "r²SCAN", "starting_structure": "a calculated one from the Alexandria database"}, "values": {"unscreened_plasma_energy_of_free_electrons_eV": 3.74, "least_unscreened_plasma_energy_over_polarisations_eV": 3.1, "polarisation_of_plasmon_and_onset": "along b", "lowest_plasmon_eV": 12.56, "interband_onset_eV": null, "reflectance_percent": {"450 nm": 35, "550 nm": 43, "633 nm": 55, "650 nm": 57}, "permittivity_at_633_nm": {"ε1": -4.9, "ε2": 11}, "dip_in_reflectance": {"wavelength_nm": 480, "reflectance_percent": 34}, "interband_ε2": {"0.5 eV": 134, "0.75 eV": 56, "1 eV": 32, "1.25 eV": 22, "1.5 eV": 16, "2 eV": 10, "3 eV": 9.6, "5 eV": 12}, "plasmonic_quality_−ε1/ε2_at_633_nm": 0.46, "colour_CIELAB": {"L*": 72, "a*": 8, "b*": 11, "C*": 14}, "sunlight_absorbed_by_an_opaque_piece_percent": 40, "daylight_through_a_10_nm_film_percent": 43, "width_of_hyperbolic_range_eV": 0.0, "absorption_of_a_small_sphere_in_water_um2_per_um3": {"400 to 700 nm": 20, "700 to 1350 nm": 5.7}, "mean_interband_ε2_from_800_to_2500_nm": 44}, "ground_state": {"method": "r²SCAN", "program": "dft", "energy_above_hull_meV_per_atom": 75, "magnetic_order": "none"}, "notes_on_the_results": {"notes": ["The free electrons' plasma energy is 3.74 eV (3.8 along a, 4.2 along b and 3.1 along c). The plasmon is given for light polarised along b, where the crystal conducts best. That polarisation's ε₁ first rises through zero at 2.34 eV, but with an ε₂ of 8.9 that is too damped to count as a plasmon. The lowest zero that is sharp, or has little loss, is the plasmon at 12.56 eV.", "Up to 8 eV, the mean ε₂ of the transitions between bands has a local peak of 15 at 4.1 eV. For light polarised along b, the ε₂ of the transitions between bands is already over 1 at 0.3 eV, the lowest energy that is looked at, so no onset is given. A clear window, in which it stays under 1 just above the plasmon, is looked for only where the plasmon lies under 5 eV.", "At 633 nm, depending on the polarisation, it reflects 54% along a, 54% along b and 57% along c, a contrast of 4 points by the unrounded values.", "Between 0.5 and 5 eV, a small sphere of it in water absorbs with its most prominent peak at 2.29 eV, where its cross-section for each volume is 25 μm² per μm³ and ε is −0.72 + 8.3i for the polarisation that absorbs most. By 5 eV that cross-section has risen further, to 42. The sphere's plasmon needs ε₁ near −3.5 and a small ε₂.", "From 4.56 eV to 4.66 eV, ε₁ is negative for one polarisation and positive for another. But to count as hyperbolic it has to be larger in size than ε₂ in both, and no such range is 0.05 eV wide. Within that stretch it comes nearest at 4.61 eV, where ε is 0.14 + 15i along a, −0.45 + 14i along b and 0.52 + 15i along c."]}, "run_times": {"this_property": ["r²SCAN single point with independent-particle optics (12 atoms, 320 k-points, 160-point k-mesh for the optics, 246 bands, k·p interpolation between the k-points): 7.3 min on 4 vCPUs (Intel Xeon)."]}}